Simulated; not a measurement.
{"material": "amorphous SiO₂/largely crystalline HfO₂ with an oxide layer of 50% B and 50% P", "family": "dipole layers between amorphous silica and largely crystalline hafnia", "design": {"dopant": "P", "codopant": "B", "share": 50}, "added_cations_1e14_per_cm2": {"B": 3.63, "P": 3.63}, "method": "Learned potentials made this structure. NEP89 quenched the two films, and PET-MAD relaxed them, and then, with every mass set to 25 u, melted the middle of the stack at 5000 K, held it at 3200 K for 4.5 ps, cooled it to 1400 K in 9 ps and then to 100 K, and relaxed it. r²SCAN at 500 eV (PAW, Γ point, dipole correction) then relaxed it for up to 12 steps, towards 0.12 eV/Å. Atoms tagged 0 stayed where the potentials put them, and those tagged 2 moved as one body. The undoped stacks' and crystalline oxides' values were calculated beforehand in the DFT code, with the same PAW files. A threshold shift is the vacuum step of a blank, which is the same stack with a layer of HfO₂, less this stack's. In trials with P alone, no chain of bonds joined the silica to the hafnia in 3 of 16 cells. The shift of such a cell is that of two separate faces with the oxide between them, and not of a bonded gate stack.", "check_against_measurements": "This method missed its check: for six elements, differences between mean shifts were 0.32 V off, where 0.25 was allowed and predicting no change gives 0.44. That supports a large change's direction, and not its size. The other quantities are unchecked. No measured shift was compared for B. No measured shift was compared for P.", "limits": "There is no silicon channel, gate metal or fixed charge, and the layer was put at the interface by hand. The potentials have no explicit long-range electrostatics. PET-MAD's energies favour large dipoles more than r²SCAN's do, so it probably exaggerates differences between layers. The slab's free faces can set its gap. The melt's height is fixed by an assumed volume for each oxide, which the added thickness mostly repeats.", "note": "This is one small glass. Its step scatters from glass to glass by 0.6 to 1.2 V, depending on the layer, so only the mean of many is a prediction. A state's shares are as the DFT code divides it among the atoms, and another division would give other shares.", "zero_of_the_shifts": "The blank only adds HfO₂ to HfO₂, which should shift nothing, yet its vacuum step lies 0.26 ± 0.05 V from that of the stack with no layer, for an unknown cause. So the zero of these shifts is unsure by about that much, and those from the blank were mostly more negative than the measured ones.", "threshold_shift_of_all_cells_V": {"mean": -0.343, "standard_error": 0.113, "cells": 126, "mean_from_the_stack_with_no_layer": -0.078}, "r2SCAN": {"vacuum_step_hafnia_less_silica_eV": -0.735, "slab_gap_eV": 4.248, "highest_filled_state_shares": {"Si": 0.0, "O": 0.96, "Hf": 0.04, "B": 0.0, "P": 0.0}, "lowest_empty_state_shares": {"Si": 0.0, "O": 0.41, "Hf": 0.58, "B": 0.0, "P": 0.0}, "threshold_shift_V": -0.67, "largest_force_left_eV_per_angstrom": 0.079, "dopants": {"B": {"effective_coordination_number": 2.95, "oxygen_bond_angstrom": 1.371, "share_of_its_oxygens_on_Si": 0.0, "share_of_its_oxygens_on_Hf": 0.5}, "P": {"effective_coordination_number": 3.96, "oxygen_bond_angstrom": 1.542, "share_of_its_oxygens_on_Si": 0.0, "share_of_its_oxygens_on_Hf": 0.73}}, "Si_O_Si_bridges": 48, "oxygens_on_one_Si": 0, "O_O_bonds": 0}, "structure_from_the_learned_potentials": {"cell_angstrom": [10.5, 10.5, 29.0], "elements": "Si O Si O O Si Si O Si O O O O Si O Si O O O O Si O Si O O Si Si Si O O O O Si O O Si O O O Si O O O Si O Si O O O O O O O Si Si O O O O O O O Si Si Si O Si O O Si O O O Hf O O O Hf Hf O Hf O O O O O O O O O O Hf O O O Hf O O O Hf O O O O O Hf O O O Hf O Hf O Hf Hf O Hf O O O O O Hf Hf O Hf Hf O O O Hf O Hf Hf O O Hf O O O Hf O Hf Hf O O O O O O O B P O P O O O P B B P O O B O O O", "tags": "000011000110111111111010000111101010110101001101010011001110000000001100122111212212122122211111112122112221221221221211122211112212211221222111111111111111111111111111", "positions_angstrom": [[4.75, 7.036, 8.394], [2.42, 5.132, 5.648], [0.911, 1.338, 5.913], [9.968, 1.146, 5.144], [8.283, 0.519, 11.842], [7.324, 5.624, 9.046], [4.015, 5.354, 6.026], [6.361, 6.863, 8.604], [9.177, 10.267, 5.577], [10.259, 8.092, 9.642], [5.626, 0.544, 11.546], [8.077, 5.046, 7.747], [1.959, 3.824, 12.228], [4.22, 0.659, 10.747], [6.338, 4.619, 9.875], [0.146, 8.164, 11.233], [3.114, 4.437, 9.992], [9.638, 7.143, 12.011], [4.52, 0.788, 9.152], [2.153, 8.819, 9.015], [1.748, 4.676, 9.146], [4.184, 5.686, 7.635], [2.928, 8.432, 10.382], [8.884, 2.545, 7.859], [4.571, 6.675, 5.238], [6.017, 2.934, 6.001], [1.333, 4.062, 6.242], [6.978, 1.314, 11.153], [1.754, 7.788, 11.355], [7.329, 5.384, 12.219], [3.44, 9.793, 11.068], [9.097, 10.41, 7.217], [0.472, 3.566, 11.577], [2.568, 8.235, 5.257], [3.464, 2.014, 11.197], [8.727, 3.839, 6.886], [10.465, 9.714, 11.714], [7.049, 1.225, 9.521], [7.56, 3.459, 5.796], [8.838, 5.761, 11.634], [10.188, 4.301, 6.249], [7.038, 2.843, 11.636], [1.618, 2.688, 5.407], [0.97, 7.788, 8.61], [1.421, 6.236, 8.83], [9.862, 0.639, 11.245], [4.386, 8.223, 7.334], [0.056, 1.998, 11.767], [6.209, 0.022, 7.253], [9.782, 0.728, 9.645], [0.701, 8.116, 7.075], [10.209, 9.089, 5.057], [0.565, 3.952, 9.998], [3.359, 3.629, 11.384], [6.171, 10.5, 5.623], [0.667, 1.459, 7.513], [8.558, 5.94, 10.047], [4.777, 4.202, 11.987], [4.105, 7.408, 9.868], [5.818, 1.536, 5.162], [7.659, 10.104, 5.047], [1.819, 3.884, 7.763], [4.148, 8.184, 5.711], [5.887, 1.155, 8.363], [1.2, 8.951, 5.771], [4.926, 4.071, 5.609], [9.696, 1.158, 8.103], [5.078, 9.391, 5.122], [9.805, 4.546, 12.131], [6.332, 4.295, 11.474], [1.77, 10.483, 5.783], [5.759, 2.565, 7.572], [4.711, 3.861, 19.832], [4.296, 2.516, 23.528], [0.295, 9.52, 21.94], [7.31, 0.924, 20.302], [9.394, 0.606, 18.926], [3.037, 9.609, 19.911], [6.962, 7.766, 22.426], [5.177, 8.326, 16.131], [4.298, 6.015, 23.527], [3.152, 0.767, 23.95], [7.344, 7.768, 20.391], [5.594, 7.765, 23.898], [2.846, 5.816, 18.364], [0.298, 6.018, 21.94], [5.546, 9.519, 21.942], [0.543, 6.856, 14.741], [0.343, 4.266, 23.895], [8.072, 2.516, 22.137], [8.074, 6.017, 22.135], [1.215, 4.288, 18.403], [3.215, 10.343, 16.485], [9.219, 7.029, 16.278], [2.228, 7.714, 20.343], [3.959, 5.607, 20.126], [7.999, 4.312, 20.293], [6.827, 9.596, 18.16], [8.402, 4.267, 23.948], [0.651, 0.965, 18.014], [5.543, 2.518, 21.941], [3.154, 7.767, 23.949], [5.616, 4.945, 16.717], [9.596, 8.195, 19.39], [0.292, 2.515, 21.937], [9.547, 2.515, 23.525], [3.151, 4.267, 23.953], [2.053, 0.856, 20.395], [5.593, 4.266, 23.898], [9.55, 9.516, 23.528], [3.964, 8.548, 18.422], [9.547, 6.015, 23.525], [0.346, 0.768, 23.897], [8.619, 6.251, 19.906], [1.71, 4.267, 22.424], [2.824, 9.518, 22.138], [3.411, 2.379, 19.904], [5.546, 6.016, 21.94], [2.258, 2.479, 18.277], [1.447, 9.665, 18.714], [4.334, 0.606, 19.198], [8.404, 0.768, 23.952], [4.298, 9.517, 23.527], [6.96, 0.767, 22.427], [0.822, 1.78, 16.039], [8.058, 9.612, 19.617], [0.885, 7.664, 18.817], [0.027, 5.798, 19.124], [2.821, 2.518, 22.139], [2.825, 6.016, 22.138], [4.408, 6.734, 17.282], [5.594, 0.768, 23.899], [1.71, 0.766, 22.423], [8.117, 10.091, 14.082], [1.82, 10.384, 14.563], [8.072, 9.517, 22.144], [1.712, 7.767, 22.424], [6.808, 3.079, 15.45], [8.403, 7.764, 23.952], [0.345, 7.768, 23.896], [6.96, 4.267, 22.424], [8.07, 4.952, 16.14], [5.005, 10.071, 17.536], [8.35, 2.509, 19.459], [6.409, 9.035, 14.229], [9.977, 0.561, 14.19], [1.347, 7.547, 16.909], [5.474, 1.156, 16.244], [7.933, 6.219, 18.081], [4.037, 9.504, 14.393], [5.278, 6.423, 18.988], [9.796, 7.465, 15.1], [1.516, 6.386, 15.906], [10.18, 2.954, 18.612], [6.67, 1.498, 15.386], [1.006, 5.053, 16.485], [2.158, 4.198, 20.29], [0.11, 10.09, 16.483], [6.862, 4.095, 16.668], [3.047, 10.068, 15.2], [5.214, 8.928, 14.854], [0.536, 0.466, 15.286], [7.225, 3.212, 17.871], [9.216, 8.437, 14.406], [8.427, 6.108, 16.847], [6.645, 1.199, 13.902], [7.89, 0.668, 15.851], [2.999, 6.327, 15.586]]}, "structure_after_r2SCAN": {"cell_angstrom": [10.5, 10.5, 29.0], "elements": "Si O Si O O Si Si O Si O O O O Si O Si O O O O Si O Si O O Si Si Si O O O O Si O O Si O O O Si O O O Si O Si O O O O O O O Si Si O O O O O O O Si Si Si O Si O O Si O O O Hf O O O Hf Hf O Hf O O O O O O O O O O Hf O O O Hf O O O Hf O O O O O Hf O O O Hf O Hf O Hf Hf O Hf O O O O O Hf Hf O Hf Hf O O O Hf O Hf Hf O O Hf O O O Hf O Hf Hf O O O O O O O B P O P O O O P B B P O O B O O O", "tags": "000011000110111111111010000111101010110101001101010011001110000000001100122111212212122122211111112122112221221221221211122211112212211221222111111111111111111111111111", "positions_angstrom": [[4.75, 7.036, 8.394], [2.42, 5.132, 5.648], [0.911, 1.338, 5.913], [9.968, 1.146, 5.144], [8.293, 0.655, 11.88], [7.334, 5.638, 9.048], [4.015, 5.354, 6.026], [6.361, 6.863, 8.604], [9.177, 10.267, 5.577], [10.268, 8.096, 9.653], [5.652, 0.634, 11.575], [8.077, 5.046, 7.747], [1.968, 3.868, 12.226], [4.238, 0.687, 10.775], [6.315, 4.672, 9.87], [0.14, 8.208, 11.249], [3.124, 4.44, 9.984], [9.622, 7.198, 12.036], [4.537, 0.797, 9.175], [2.145, 8.835, 9.021], [1.762, 4.69, 9.14], [4.184, 5.686, 7.635], [2.93, 8.452, 10.385], [8.884, 2.545, 7.859], [4.571, 6.675, 5.238], [6.017, 2.934, 6.001], [1.333, 4.062, 6.242], [6.994, 1.384, 11.116], [1.748, 7.828, 11.363], [7.318, 5.437, 12.22], [3.482, 9.799, 11.074], [9.097, 10.41, 7.217], [0.479, 3.622, 11.579], [2.568, 8.235, 5.257], [3.456, 2.033, 11.198], [8.727, 3.839, 6.886], [10.478, 9.771, 11.705], [7.066, 1.218, 9.498], [7.56, 3.459, 5.796], [8.833, 5.806, 11.652], [10.188, 4.301, 6.249], [7.087, 2.919, 11.537], [1.618, 2.688, 5.407], [0.97, 7.788, 8.61], [1.448, 6.247, 8.806], [9.871, 0.69, 11.248], [4.386, 8.223, 7.334], [0.088, 2.048, 11.718], [6.209, 0.022, 7.253], [9.762, 0.737, 9.647], [0.701, 8.116, 7.075], [10.209, 9.089, 5.057], [0.565, 4.019, 10.004], [3.365, 3.648, 11.388], [6.171, 10.5, 5.623], [0.667, 1.459, 7.513], [8.562, 5.958, 10.056], [4.785, 4.219, 11.983], [4.095, 7.415, 9.86], [5.818, 1.536, 5.162], [7.659, 10.104, 5.047], [1.819, 3.884, 7.763], [4.148, 8.184, 5.711], [5.887, 1.155, 8.363], [1.2, 8.951, 5.771], [4.926, 4.071, 5.609], [9.696, 1.158, 8.103], [5.078, 9.391, 5.122], [9.808, 4.591, 12.141], [6.332, 4.349, 11.466], [1.77, 10.483, 5.783], [5.759, 2.565, 7.572], [4.55, 4.616, 19.968], [4.162, 3.279, 23.649], [0.161, 10.282, 22.061], [7.198, 1.681, 20.421], [9.283, 1.343, 19.029], [2.9, 10.368, 20.033], [6.827, 8.528, 22.546], [5.069, 9.047, 16.283], [4.164, 6.777, 23.648], [3.018, 1.529, 24.071], [7.214, 8.528, 20.502], [5.46, 8.527, 24.019], [2.704, 6.588, 18.502], [0.163, 6.781, 22.061], [5.412, 10.281, 22.063], [0.462, 7.52, 14.811], [0.208, 5.028, 24.016], [7.937, 3.278, 22.258], [7.94, 6.779, 22.256], [1.068, 5.033, 18.523], [3.097, 11.07, 16.603], [9.077, 7.703, 16.275], [2.092, 8.476, 20.462], [3.815, 6.362, 20.258], [7.871, 5.061, 20.393], [6.711, 10.361, 18.279], [8.268, 5.029, 24.069], [0.526, 1.702, 18.103], [5.409, 3.28, 22.062], [3.02, 8.53, 24.07], [5.48, 5.63, 16.831], [9.473, 8.938, 19.512], [0.158, 3.278, 22.058], [9.413, 3.278, 23.646], [3.017, 5.029, 24.074], [1.92, 1.61, 20.519], [5.459, 5.028, 24.018], [9.416, 10.278, 23.649], [3.841, 9.296, 18.557], [9.412, 6.778, 23.646], [0.211, 1.53, 24.018], [8.468, 7.011, 19.988], [1.576, 5.029, 22.545], [2.69, 10.28, 22.259], [3.252, 3.136, 20.025], [5.412, 6.778, 22.061], [2.113, 3.224, 18.382], [1.321, 10.412, 18.826], [4.191, 1.368, 19.307], [8.27, 1.531, 24.073], [4.164, 10.279, 23.648], [6.826, 1.529, 22.548], [0.694, 2.493, 16.1], [7.938, 10.367, 19.737], [0.758, 8.41, 18.93], [-0.115, 6.543, 19.23], [2.687, 3.28, 22.26], [2.69, 6.778, 22.259], [4.285, 7.472, 17.424], [5.46, 1.53, 24.02], [1.576, 1.528, 22.544], [8.049, 10.711, 14.211], [1.74, 11.099, 14.659], [7.938, 10.279, 22.265], [1.578, 8.529, 22.545], [6.661, 3.763, 15.538], [8.269, 8.526, 24.072], [0.21, 8.53, 24.017], [6.826, 5.029, 22.545], [7.926, 5.639, 16.232], [4.881, 10.823, 17.671], [8.232, 3.255, 19.576], [6.327, 9.7, 14.393], [9.902, 1.193, 14.261], [1.169, 8.264, 17.004], [5.385, 1.802, 16.282], [7.825, 6.977, 18.145], [3.963, 10.228, 14.523], [5.15, 7.156, 19.126], [9.693, 8.097, 15.113], [1.404, 7.105, 16.019], [10.047, 3.696, 18.708], [6.583, 2.175, 15.443], [0.91, 5.769, 16.596], [2.003, 4.943, 20.406], [0.008, 10.789, 16.57], [6.723, 4.781, 16.76], [2.958, 10.791, 15.311], [5.121, 9.637, 15.008], [0.446, 1.159, 15.375], [7.099, 3.914, 17.966], [9.13, 9.036, 14.352], [8.293, 6.814, 16.904], [6.576, 1.865, 13.962], [7.817, 1.388, 15.935], [2.889, 7.083, 15.715]]}, "run_times": ["melt and quench of 2 cells with the learned potential PET-MAD, 64 runs (168 atoms): 2,124 to 6,098 s each on 4 vCPUs (AMD EPYC, Intel Xeon).", "r²SCAN relaxation, 128 runs (168 atoms): 118 to 1,279 s each on 16 vCPUs (AMD EPYC, Intel Xeon).", "HSE06 single point, 4 runs (168 atoms): 417 to 1,063 s each on 16 vCPUs (AMD EPYC, Intel Xeon)."]}